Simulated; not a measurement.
{"formula": "AgInSnSe3", "space_group": "Cmcm", "property": "refractive index and optical absorption", "method": {"name": "r²SCAN+rVV10 by independent particles, moved to HSE06's gap, without excitons, local fields, phonons or spin–orbit coupling", "program": "dft", "known_error": "In our tests on 54 crystals with direct gaps over 1.2 eV, it missed the refractive index measured below the gap by 3% on average, while Abbe numbers were about a quarter too high, and absorption near the edge was often only half the measured."}, "notes": ["The onsets share the error of HSE06's gap. In our tests on 80 compounds of Cu or Ag, HSE06 missed the measured gap by 0.35 eV on average, and was usually too narrow.", "Coordinates of k are in the reciprocal axes of the conventional cell.", "The remaining notes are on the crystal's structure and ground state.", "r²SCAN+rVV10 puts Cu's and Ag's filled d levels too high, so such a compound's gap is typically 0.6 to 1.1 eV too narrow, and can close."], "structure": {"cell": {"a": 3.923, "b": 13.795, "c": 10.978}, "sites": [["Ag", "4c", 0, 0.343, 0.25], ["In", "4a", 0, 0, 0], ["Sn", "4c", 0, 0.6805, 0.25], ["Se", "4c", 0, 0.0409, 0.25], ["Se", "8f", 0, 0.3643, 0.0191]], "relaxed_in": "r²SCAN+rVV10", "starting_structure": "a calculated one from the Open Quantum Materials Database"}, "values": {"refractive_index_at_long_wavelengths": 3.48, "electronic_permittivity": 12.1, "refractive_index_at_589_nm": 4.78, "refractive_index_at_589_nm_by_polarisation": {"along a": 4.68, "along b": 4.87, "along c": 4.82}, "birefringence_at_long_wavelengths": 0.196, "birefringence_at_589_nm": 0.19, "abbe_number": null, "onset_of_direct_absorption_at_1_per_μm_eV": 1.61, "onset_above_band_gap_eV": 0.52, "onset_of_direct_absorption_at_10_per_μm_eV": 2.06, "direct_absorption_at_589_nm_per_μm": 14, "efficiency_of_an_ideal_solar_cell_0.5_μm_thick_by_direct_absorption_percent": 22.2}, "ground_state": {"method": "r²SCAN+rVV10", "program": "dft", "energy_above_hull_meV_per_atom": 44, "magnetic_order": "none"}, "notes_on_the_results": {"notes": ["Every transition is moved up by 0.33 eV, which makes the least direct gap 1.23 eV, as in HSE06. The band gap in HSE06 is 1.09 eV, and without phonons nothing is absorbed between the two.", "The transition across r²SCAN+rVV10's least direct gap, at a point near k = (0, 0, 0.17), is weak: its Kane energy 2|p|²/m is 0.58 eV, as a mean over polarisations (0.00 along a, 1.7 along b and 0.00 along c). The first transition at that point whose mean Kane energy is 1 eV or more lies 1.06 eV higher.", "Direct absorption that is under 1 per μm, but can still matter in a thick piece, begins at the least direct gap of 1.23 eV.", "Some polarisation reaches 1 per μm at 1.25 eV, and at 1.78 eV all of them do, a spread of 0.53 eV. By axis, it is first reached at 1.60 eV along a, 1.25 eV along b and 1.78 eV along c. In between, the strongest absorption falls back to 1.1 per μm, at 1.59 eV.", "Up to 8 eV, the mean ε₂, smoothed by 0.1 eV, has a peak of 16 at 3.8 eV.", "Light of 589 nm lies above the direct gap, so the index there is the real part of a complex one, which we haven't tested and which can change fast with the wavelength. The mean index doesn't rise from 656 nm to 486, where it is 4.36 and 4.13, so it has no Abbe number.", "Sunlight (AM1.5G) offers 44.4 mA/cm² above the band gap of 1.09 eV, of which a film 500 nm thick on a mirror, with no reflection at its front, absorbs 30.7 by direct transitions. With only the radiative loss of a perfect absorber with that gap, a film's efficiency would be 22.2%."]}, "run_times": {"this_property": ["HSE06 single point with band energies (12 atoms, 81 k-points, bands at 11 k-points): 53 s on 16 vCPUs (AMD EPYC).", "HSE06 single point (12 atoms, 81 k-points): 31 s on 16 vCPUs (AMD EPYC).", "r²SCAN+rVV10 single point with independent-particle optics (12 atoms, 108 k-points, 149 bands, k·p interpolation between the k-points): 72 s on 4 vCPUs (AMD EPYC).", "r²SCAN+rVV10 single point with independent-particle optics (12 atoms, 108 k-points, 1 k-point for the optics, 19 empty bands): 41 s on 4 vCPUs (AMD EPYC).", "Together these used 30 vCPU-minutes."]}}